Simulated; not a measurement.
{"material": "amorphous SiO₂/largely crystalline HfO₂ with an oxide layer of 75% Ca and 25% P", "family": "dipole layers between amorphous silica and largely crystalline hafnia", "design": {"dopant": "P", "codopant": "Ca", "share": 75}, "added_cations_1e14_per_cm2": {"Ca": 5.44, "P": 1.81}, "method": "Learned potentials made this structure. NEP89 quenched the two films, and PET-MAD relaxed them, and then, with every mass set to 25 u, melted the middle of the stack at 5000 K, held it at 3200 K for 4.5 ps, cooled it to 1400 K in 9 ps and then to 100 K, and relaxed it. r²SCAN at 500 eV (PAW, Γ point, dipole correction) then relaxed it for up to 12 steps, towards 0.12 eV/Å. Atoms tagged 0 stayed where the potentials put them, and those tagged 2 moved as one body. The undoped stacks' and crystalline oxides' values were calculated beforehand in the DFT code, with the same PAW files. A threshold shift is the vacuum step of a blank, which is the same stack with a layer of HfO₂, less this stack's. In trials with P alone, no chain of bonds joined the silica to the hafnia in 3 of 16 cells. The shift of such a cell is that of two separate faces with the oxide between them, and not of a bonded gate stack.", "check_against_measurements": "This method missed its check: for six elements, differences between mean shifts were 0.32 V off, where 0.25 was allowed and predicting no change gives 0.44. That supports a large change's direction, and not its size. The other quantities are unchecked. No measured shift was compared for Ca. No measured shift was compared for P.", "limits": "There is no silicon channel, gate metal or fixed charge, and the layer was put at the interface by hand. The potentials have no explicit long-range electrostatics. PET-MAD's energies favour large dipoles more than r²SCAN's do, so it probably exaggerates differences between layers. The slab's free faces can set its gap. The melt's height is fixed by an assumed volume for each oxide, which the added thickness mostly repeats.", "note": "This is one small glass. Its step scatters from glass to glass by 0.6 to 1.2 V, depending on the layer, so only the mean of many is a prediction. A state's shares are as the DFT code divides it among the atoms, and another division would give other shares.", "zero_of_the_shifts": "The blank only adds HfO₂ to HfO₂, which should shift nothing, yet its vacuum step lies 0.26 ± 0.05 V from that of the stack with no layer, for an unknown cause. So the zero of these shifts is unsure by about that much, and those from the blank were mostly more negative than the measured ones.", "threshold_shift_of_all_cells_V": {"mean": -0.69, "standard_error": 0.088, "cells": 128, "mean_from_the_stack_with_no_layer": -0.425}, "r2SCAN": {"vacuum_step_hafnia_less_silica_eV": -0.761, "slab_gap_eV": 4.026, "highest_filled_state_shares": {"O": 0.94, "Si": 0.02, "Hf": 0.0, "Ca": 0.03, "P": 0.0}, "lowest_empty_state_shares": {"O": 0.4, "Si": 0.0, "Hf": 0.6, "Ca": 0.0, "P": 0.0}, "threshold_shift_V": -0.205, "largest_force_left_eV_per_angstrom": 0.105, "dopants": {"Ca": {"effective_coordination_number": 5.27, "oxygen_bond_angstrom": 2.352, "share_of_its_oxygens_on_Si": 0.61, "share_of_its_oxygens_on_Hf": 0.46}, "P": {"effective_coordination_number": 3.96, "oxygen_bond_angstrom": 1.536, "share_of_its_oxygens_on_Si": 0.25, "share_of_its_oxygens_on_Hf": 0.5}}, "Si_O_Si_bridges": 39, "oxygens_on_one_Si": 18, "O_O_bonds": 0}, "HSE06_on_that_structure": {"vacuum_step_hafnia_less_silica_eV": -0.879, "slab_gap_eV": 5.092}, "structure_from_the_learned_potentials": {"cell_angstrom": [10.5, 10.5, 29.0], "elements": "O Si Si Si O O O Si O O O O O O O Si O O Si Si O O Si O O Si O O Si O Si O Si O Si O O O Si O O O O O Si Si O O O Si O O O O Si O O Si O O O O O Si O Si O Si Si Si O O O O Hf O O O Hf Hf O Hf O Hf Hf O O Hf O O O O Hf O O O O Hf Hf O O O Hf O O Hf O O O O Hf O Hf Hf O O Hf Hf Hf O O O O O O O O O Hf O O Hf Hf Hf Hf O O O O Hf O O O O Ca O Ca O O O O O O P Ca Ca O P O O O Ca Ca", "tags": "0001010110010101001110110111000101111000000100001001010101111010110001011212121111122222121211121222222211212221121212112122121111212212112221111111111111111111111", "positions_angstrom": [[7.743, 0.365, 5.58], [9.655, 6.299, 8.199], [7.18, 1.645, 6.455], [9.576, 6.539, 11.428], [1.966, 5.513, 5.782], [2.475, 3.257, 9.752], [10.245, 7.582, 7.414], [2.989, 9.601, 10.192], [4.565, 9.584, 10.604], [6.762, 8.245, 5.386], [7.498, 1.3, 8.033], [0.524, 2.118, 11.175], [8.402, 5.485, 7.549], [6.376, 10.128, 12.665], [0.429, 5.288, 8.121], [0.048, 1.371, 12.614], [3.124, 0.401, 6.807], [3.268, 7.054, 7.545], [1.959, 7.452, 18.856], [1.692, 3.164, 14.508], [8.239, 5.738, 12.0], [9.973, 4.476, 5.829], [3.772, 7.002, 11.044], [4.57, 7.319, 12.437], [5.882, 6.712, 7.373], [1.822, 5.586, 12.557], [9.729, 7.947, 12.092], [7.061, 10.173, 10.164], [1.796, 0.036, 7.677], [5.55, 1.588, 6.256], [4.544, 6.226, 8.131], [2.559, 0.622, 10.606], [3.195, 3.532, 8.223], [9.403, 6.556, 9.782], [9.386, 10.103, 16.353], [0.886, 0.051, 12.855], [2.988, 5.589, 11.39], [1.057, 1.199, 8.571], [6.973, 10.341, 8.582], [4.412, 6.795, 5.247], [4.245, 4.676, 7.749], [9.366, 8.758, 5.395], [4.045, 2.17, 8.332], [4.45, 6.251, 14.944], [7.913, 9.271, 5.975], [8.308, 4.665, 6.151], [7.144, 5.593, 5.348], [2.264, 9.379, 8.722], [8.364, 3.775, 13.63], [2.872, 6.86, 5.967], [5.365, 10.351, 8.224], [4.64, 6.563, 9.728], [7.734, 9.245, 7.624], [2.616, 8.132, 10.845], [6.051, 6.814, 5.762], [8.974, 9.29, 17.743], [7.751, 3.126, 6.125], [5.787, 0.007, 11.234], [5.398, 1.578, 11.306], [8.137, 0.674, 16.253], [2.226, 6.87, 13.541], [1.903, 3.441, 7.211], [0.374, 5.612, 11.905], [0.908, 4.65, 6.688], [0.376, 2.442, 13.881], [3.844, 7.238, 13.902], [0.64, 10.018, 6.706], [0.274, 8.526, 6.214], [4.538, 0.976, 7.374], [1.596, 1.81, 10.012], [1.712, 7.989, 5.577], [0.21, 0.438, 16.764], [3.675, 8.735, 14.609], [2.22, 5.768, 21.932], [5.736, 4.888, 15.741], [10.193, 2.273, 21.726], [4.276, 8.524, 17.119], [2.221, 9.269, 21.935], [10.012, 2.376, 19.649], [4.618, 2.112, 19.497], [7.444, 4.085, 16.409], [10.046, 5.721, 19.646], [3.247, 2.028, 17.764], [3.686, 9.267, 23.332], [6.351, 0.524, 22.231], [7.466, 2.276, 21.933], [4.938, 5.774, 21.748], [6.351, 7.522, 22.231], [6.088, 4.024, 20.035], [4.981, 0.521, 23.705], [4.996, 0.09, 15.756], [7.797, 4.024, 23.749], [10.003, 9.257, 19.593], [3.605, 4.094, 19.341], [3.511, 7.418, 19.351], [7.463, 9.274, 21.936], [3.575, 0.224, 19.341], [3.686, 2.267, 23.333], [8.943, 2.273, 23.313], [10.235, 7.523, 23.68], [7.795, 0.526, 23.748], [10.192, 5.772, 21.726], [3.685, 5.768, 23.33], [4.938, 9.273, 21.749], [5.996, 7.448, 20.07], [4.406, 2.092, 15.994], [2.538, 7.517, 23.749], [0.863, 4.094, 20.054], [2.538, 4.018, 23.748], [4.982, 7.519, 23.706], [1.106, 0.518, 22.214], [5.939, 5.643, 17.881], [1.801, 0.543, 18.054], [1.106, 4.018, 22.211], [6.022, 0.61, 20.088], [2.538, 0.517, 23.753], [7.514, 4.142, 18.409], [8.943, 5.772, 23.313], [2.219, 3.99, 17.773], [3.956, 4.088, 16.582], [10.237, 4.019, 23.681], [0.966, 7.41, 20.161], [10.234, 0.522, 23.681], [4.982, 4.021, 23.707], [1.217, 3.864, 15.888], [4.939, 2.274, 21.75], [8.828, 0.472, 19.733], [9.004, 7.57, 19.822], [4.87, 5.7, 19.612], [1.517, 6.025, 18.154], [2.221, 2.266, 21.935], [7.431, 0.644, 18.255], [1.106, 7.519, 22.211], [8.942, 9.272, 23.313], [4.931, 9.211, 19.512], [7.465, 5.773, 21.934], [8.619, 2.444, 18.134], [8.847, 4.07, 20.038], [7.796, 7.522, 23.747], [6.351, 4.023, 22.232], [10.191, 9.272, 21.726], [2.914, 2.133, 14.698], [0.858, 0.511, 19.955], [0.904, 2.459, 18.174], [7.515, 7.5, 18.135], [5.611, 3.067, 14.8], [1.15, 9.044, 14.256], [8.839, 5.627, 18.058], [8.972, 1.115, 12.703], [5.893, 2.112, 17.933], [6.302, 4.196, 12.277], [1.346, 8.878, 18.309], [2.613, 10.192, 16.249], [3.958, 9.482, 16.013], [8.466, 9.426, 13.028], [9.225, 2.87, 15.699], [6.919, 5.751, 14.182], [7.463, 4.862, 13.051], [2.215, 4.21, 13.329], [6.375, 9.448, 18.219], [9.56, 9.168, 15.078], [4.26, 3.397, 11.735], [6.954, 1.967, 13.056]]}, "structure_after_r2SCAN": {"cell_angstrom": [10.5, 10.5, 29.0], "elements": "O Si Si Si O O O Si O O O O O O O Si O O Si Si O O Si O O Si O O Si O Si O Si O Si O O O Si O O O O O Si Si O O O Si O O O O Si O O Si O O O O O Si O Si O Si Si Si O O O O Hf O O O Hf Hf O Hf O Hf Hf O O Hf O O O O Hf O O O O Hf Hf O O O Hf O O Hf O O O O Hf O Hf Hf O O Hf Hf Hf O O O O O O O O O Hf O O Hf Hf Hf Hf O O O O Hf O O O O Ca O Ca O O O O O O P Ca Ca O P O O O Ca Ca", "tags": "0001010110010101001110110111000101111000000100001001010101111010110001011212121111122222121211121222222211212221121212112122121111212212112221111111111111111111111", "positions_angstrom": [[7.743, 0.365, 5.58], [9.655, 6.299, 8.199], [7.18, 1.645, 6.455], [9.498, 6.428, 11.356], [1.966, 5.513, 5.782], [2.479, 3.251, 9.734], [10.245, 7.582, 7.414], [2.921, 9.607, 10.205], [4.497, 9.524, 10.557], [6.762, 8.245, 5.386], [7.498, 1.3, 8.033], [0.416, 2.232, 10.984], [8.402, 5.485, 7.549], [6.279, 10.004, 12.623], [0.429, 5.288, 8.121], [-0.296, 1.405, 12.238], [3.124, 0.401, 6.807], [3.268, 7.054, 7.545], [1.516, 7.324, 18.301], [1.359, 3.038, 14.177], [8.088, 5.797, 11.892], [9.973, 4.476, 5.829], [3.633, 6.958, 10.949], [4.418, 7.16, 12.353], [5.882, 6.712, 7.373], [1.661, 5.418, 12.306], [9.847, 7.78, 12.067], [7.03, 10.085, 10.158], [1.796, 0.036, 7.677], [5.55, 1.588, 6.256], [4.544, 6.226, 8.131], [2.498, 0.632, 10.637], [3.195, 3.532, 8.223], [9.327, 6.599, 9.738], [8.933, 10.016, 15.774], [0.334, -0.048, 12.364], [2.807, 5.55, 11.15], [1.057, 1.199, 8.571], [6.973, 10.341, 8.582], [4.412, 6.795, 5.247], [4.245, 4.676, 7.749], [9.366, 8.758, 5.395], [4.045, 2.17, 8.332], [4.178, 6.407, 14.938], [7.913, 9.271, 5.975], [8.308, 4.665, 6.151], [7.144, 5.593, 5.348], [2.264, 9.379, 8.722], [8.174, 3.792, 13.462], [2.872, 6.86, 5.967], [5.365, 10.351, 8.224], [4.608, 6.605, 9.702], [7.734, 9.245, 7.624], [2.504, 8.145, 10.854], [6.051, 6.814, 5.762], [8.533, 9.162, 17.146], [7.751, 3.126, 6.125], [5.707, -0.069, 11.208], [5.317, 1.483, 11.266], [7.673, 0.581, 15.672], [2.013, 6.664, 13.342], [1.903, 3.441, 7.211], [0.191, 5.36, 11.714], [0.908, 4.65, 6.688], [0.023, 2.349, 13.577], [3.569, 7.18, 13.736], [0.64, 10.018, 6.706], [0.274, 8.526, 6.214], [4.538, 0.976, 7.374], [1.586, 1.836, 9.975], [1.712, 7.989, 5.577], [-0.293, 0.376, 16.278], [3.277, 8.724, 14.215], [1.792, 5.603, 21.361], [5.324, 4.796, 15.336], [9.765, 2.108, 21.154], [3.731, 8.555, 16.772], [1.793, 9.104, 21.364], [9.53, 2.177, 19.109], [4.154, 1.924, 19.005], [6.917, 3.754, 15.941], [9.627, 5.575, 19.059], [2.751, 1.939, 17.322], [3.258, 9.102, 22.761], [5.923, 0.359, 21.66], [7.038, 2.11, 21.362], [4.51, 5.608, 21.177], [5.923, 7.357, 21.66], [5.676, 3.88, 19.502], [4.553, 0.356, 23.134], [4.537, 0.051, 15.397], [7.368, 3.859, 23.178], [9.555, 9.095, 19.016], [3.186, 3.946, 18.903], [3.056, 7.231, 18.821], [7.035, 9.109, 21.365], [3.125, 0.089, 18.838], [3.258, 2.102, 22.762], [8.515, 2.107, 22.742], [9.807, 7.358, 23.109], [7.367, 0.36, 23.177], [9.764, 5.606, 21.154], [3.257, 5.602, 22.759], [4.51, 9.108, 21.178], [5.556, 7.3, 19.506], [4.027, 2.07, 15.617], [2.11, 7.352, 23.178], [0.489, 3.962, 19.431], [2.11, 3.852, 23.177], [4.554, 7.354, 23.135], [0.678, 0.352, 21.642], [5.588, 5.515, 17.388], [1.328, 0.437, 17.518], [0.678, 3.852, 21.64], [5.592, 0.433, 19.515], [2.11, 0.352, 23.182], [7.078, 3.992, 17.919], [8.515, 5.606, 22.742], [1.727, 3.864, 17.431], [3.574, 4.001, 16.2], [9.808, 3.854, 23.11], [0.52, 7.264, 19.6], [9.806, 0.357, 23.11], [4.554, 3.856, 23.136], [0.861, 3.825, 15.49], [4.511, 2.109, 21.179], [8.371, 0.279, 19.181], [8.568, 7.395, 19.192], [4.444, 5.556, 19.082], [1.057, 5.917, 17.592], [1.793, 2.101, 21.364], [6.966, 0.464, 17.692], [0.678, 7.353, 21.64], [8.514, 9.107, 22.742], [4.478, 9.036, 18.905], [7.037, 5.608, 21.363], [8.117, 2.261, 17.663], [8.448, 3.929, 19.506], [7.368, 7.357, 23.176], [5.923, 3.858, 21.66], [9.763, 9.107, 21.154], [2.48, 1.927, 14.407], [0.396, 0.374, 19.405], [0.36, 2.34, 17.603], [7.124, 7.339, 17.478], [4.992, 3.08, 14.182], [0.725, 8.787, 13.626], [8.459, 5.4, 17.444], [8.628, 1.26, 12.132], [5.399, 1.921, 17.413], [6.244, 4.121, 11.902], [0.9, 8.752, 17.77], [2.103, 10.121, 15.755], [3.476, 9.476, 15.609], [8.444, 9.503, 12.324], [9.021, 2.832, 15.474], [6.536, 5.657, 13.867], [7.264, 4.813, 12.799], [2.051, 4.022, 13.029], [5.964, 9.253, 17.652], [9.183, 9.122, 14.497], [4.182, 3.262, 11.826], [6.764, 1.857, 13.085]]}, "run_times": ["melt and quench of 2 cells with the learned potential PET-MAD, 64 runs (163 atoms): 2,156 to 5,299 s each on 4 vCPUs (AMD EPYC, Intel Xeon).", "r²SCAN relaxation, 128 runs (163 atoms): 114 to 1,486 s each on 16 vCPUs (AMD EPYC, Intel Xeon).", "HSE06 single point, 4 runs (163 atoms): 415 to 686 s each on 16 vCPUs (AMD EPYC, Intel Xeon)."]}